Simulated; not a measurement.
{"formula": "InP", "space_group": "P6_3mc", "property": "point defect", "of": {"defect": "interstitial P"}, "method": {"name": "HSE06 supercell at one k-point, with the atoms held where r²SCAN+rVV10 left them after a search in PBEsol, and corrected for its size", "program": "VASP 6.6.1, with our DFT code for the band gap and the permittivities, and pydefect 0.10.1 for the correction", "known_error": "This sort of defect wasn't checked systematically, but donors' levels deeper than 0.1 eV were 0.3 eV from measured ones on average, and anion vacancies' 0.5 eV."}, "notes": ["Charges from +3 to −3 were calculated, in a supercell of 48 atoms whose images lie 10.8 Å apart. There, at one mean-value k-point, away from Γ, VASP relaxed 27 defect structures with PBEsol, and then, with r²SCAN+rVV10, the best at each charge that the defect held. A relaxation stops, often at its first step in the second functional, once it is predicted to gain under 4 meV more in the first or 8 meV in the second, and that gain is counted. One that runs out of steps may have up to 50 meV left. The size correction (after Kumagai and Oba) uses a static permittivity of 11.8 to 12.5 by axis.", "Each charge's spin was chosen in PBEsol, at a k-point that splits degenerate levels, so a higher one may be the true one. Only the nearest neighbours are listed, so longer bonds may be left out.", "The remaining notes are on the crystal's structure and ground state.", "The gap in r²SCAN+rVV10 is typically 20 to 30% too narrow, by our tests."], "caution": "Some of these results are doubtful; see the notes after them.", "structure": {"cell": {"a": 4.155, "c": 6.82}, "sites": [["In", "2b", "1/3", "2/3", 0], ["P", "2b", "1/3", "2/3", 0.3745]], "relaxed_in": "r²SCAN+rVV10", "starting_structure": "a calculated one from the Open Quantum Materials Database"}, "values": {"host_band_gap_eV": 1.48, "stable_charges": [3, 1, 0, -1], "further_charges_may_be_stable": true, "transition_levels": [{"charges": "+3/+1", "above_valence_band_eV": 0.08, "below_conduction_band_eV": 1.4}, {"charges": "+1/0", "above_valence_band_eV": 0.77, "below_conduction_band_eV": 0.7}, {"charges": "0/-1", "above_valence_band_eV": 1.28, "below_conduction_band_eV": 0.2}]}, "ground_state": {"method": "r²SCAN+rVV10", "program": "our DFT code", "energy_above_hull_meV_per_atom": 0, "magnetic_order": "none"}, "notes_on_the_results": {"notes": ["VASP then ran HSE06 on five of the defect's structures and on the perfect cell, with the atoms held. Those are the states that were stable in r²SCAN or might become so, and the hybrid hasn't tested any other charge. The valence-band top is the perfect cell's highest level, moved by r²SCAN's step from its k-point to the true top, and the gap of 1.5 eV is HSE06's by our DFT code.", "As the Fermi level rises through the gap, the defect's charge goes from +3 to +1, then 0, then −1. (+3/+1) lies 0.08 eV above the valence-band top and 1.40 eV below the conduction-band bottom. It takes more than one electron at once, but there the charge +2 lies 0.10 eV higher, so near that a negative U isn't shown. (+1/0) lies 0.77 eV above the valence-band top and 0.70 eV below the conduction-band bottom. (0/−1) lies 1.28 eV above the valence-band top and 0.20 eV below the conduction-band bottom.", "Counting from the valence-band top, the study from r²SCAN+rVV10's energies, in the same gap, has (+3/+1) at 0.05 eV; (+1/0) at 0.67 eV; (0/−1) at 1.21 eV.", "At a charge of −1, it has 1 P at 2.20 Å and 2 In at 2.46 to 2.49 Å, and one P atom has moved 1.3 Å away from it. At a charge of 0, with one unpaired electron and 71% of the atoms' spin on two P, it has 1 P at 2.18 Å and 1 In at 2.49 Å, and one P atom has moved 1.3 Å away from it. At a charge of +1, it has 2 P at 2.20 to 2.24 Å and 1 In at 2.45 Å, and one In atom has moved 1.1 Å away from it. At a charge of +3, it has 3 P at 2.26 to 2.33 Å.", "That near the valence-band top, and at so high a charge, (+3/+1) may not lie in the gap at all, given the error of the correction for the cell's size. The search stops at a charge of +3, though the defect has more electrons to lose. So a level may be missing where the Fermi level is low.", "Another form of this crystal is 5 meV per atom lower, so this one may be unstable to a distortion that this supercell can't hold."]}, "run_times": {"this_property": ["Our DFT code, r²SCAN single point, 2 runs (4 atoms): 5 s (144 k-points) and 6 s (486 k-points) on 4 vCPUs (AMD EPYC).", "Our DFT code, r²SCAN single point with band energies, 3 runs (4 atoms): from 6 s (245 k-points, bands at 4 k-points) to 9 s (144 k-points, bands at 3 k-points) on 4 vCPUs, summing to 23 s.", "Our DFT code, HSE06 single point (4 atoms, 196 k-points): 13 s on 16 vCPUs (AMD EPYC).", "Our DFT code, r²SCAN DFPT Γ-point phonons, permittivity and Born charges with their ground state (4 atoms, 320 k-points, 847-point k-mesh for the density and further k-points of its own for the field's response): 73 s on 4 vCPUs (AMD EPYC).", "pydefect, finite-size charge corrections, 35 runs: 2 to 3 s each on 4 vCPUs, summing to 77 s.", "Its runs, timed or not, include those on the perfect crystal, and the semilocal search for the defect's structures."]}}